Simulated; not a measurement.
{"formula": "Y3Ir2In3", "space_group": "P-62m", "property": "Mössbauer parameters", "of": {"nucleus": "193Ir"}, "method": {"name": "r²SCAN", "program": "dft", "known_error": "These runs use's own PAW data, which differ from the ground state's."}, "notes": ["Spin–orbit coupling is left out, which can move the gradients at and beside Ir and In. In our tests it moved some heavy elements' by next to nothing, and Bi's in Bi₂Se₃ by over half."], "structure": {"cell": {"a": 7.551, "c": 3.707}, "sites": [["Y", "3f", 0.4207, 0, 0], ["Ir", "2d", "1/3", "2/3", 0.5], ["In", "3g", 0.7636, 0, 0.5]], "relaxed_in": "r²SCAN", "starting_structure": "a calculated one from the Alexandria database"}, "values": {"sites": {"Ir": {"isomer_shift_mm_per_s": 1.45, "quadrupole_splitting_mm_per_s": 4.47, "Vzz_1e21_V_per_m2": 29.0, "asymmetry": 0, "Vzz_axis": "along c"}}}, "ground_state": {"method": "r²SCAN", "program": "dft", "energy_above_hull_meV_per_atom": 48, "magnetic_order": "none"}, "notes_on_the_results": {"notes": ["The parameters are for atoms at rest. Velocities are for the γ ray of 73 keV. The splitting has the sign of eQVzz, for the ground level's tabulated quadrupole moment Q of +751 mb (Stone, IAEA, INDC(NDS)-0833, 2021).", "By Löwdin's projections in the DFT code, Ir's d orbitals hold 8.21 electrons, and dxy + dx²−y² − (dxz + dyz)/2 − dz² is +0.01, with z along the axis of Vzz. These counts move charge from anions to cations, so they compare only between sites with like neighbours, and to about 0.03 electron. A positive imbalance makes Vzz more positive, but uneven p orbitals, which aren't counted, often outweigh it.", "The isomer shift is against Ir metal, from the density at the nucleus by a straight line that is fitted to the measured shifts of 7 sites. So few sites make the known error itself unsure, and five of them are complex ions, which we calculated in salts of our own choice."]}, "run_times": {"this_property": ["r²SCAN single point with electric field gradients (8 atoms, 2,662 k-points): 2.1 min on 4 vCPUs (Intel Xeon).", "r²SCAN single point with electric field gradients on a coarser k-mesh as a check (8 atoms, 1,377 k-points): 30 s on 4 vCPUs (Intel Xeon).", "r²SCAN single point (8 atoms, 637 k-points): 24 s on 4 vCPUs (AMD EPYC).", "Together these used 12 vCPU-minutes."]}}